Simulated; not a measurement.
{"formula": "C9H12N4O4S", "space_group": "P-1", "property": "Bader charges", "method": {"name": "r²SCAN+rVV10, with Bader's analysis of the density", "program": "our DFT code", "known_error": "In our tests on over 100 crystals, our DFT code's and VASP's mean charges of an element differed by 0.01 e in the median, and by about 0.3 e at most, in perchlorates, where our DFT code's match a calculation with all the electrons."}, "notes": ["Sites are numbered by element in the order of the structure's list, and are given only where an element's atoms differ by 0.05 e or more.", "A Bader charge is not an oxidation state: in a salt it's usually smaller, and in an alloy it also counts how the atoms share the space.", "Our own script averages the atoms' charges, and gives any maximum of the density on a bond between two like atoms of a non-metal or metalloid to those atoms.", "The remaining notes are on the crystal's structure and ground state.", "In a crystal of molecules, the gap in r²SCAN+rVV10 was typically 35 to 45% narrower than by G₀W₀ in our tests."], "values": {"mean_charges_e": {"C": 0.76, "H": 0.17, "O": -1.2, "N": -1.04, "S": 0.05}, "charges_of_unlike_sites_e": {"C1": 0.4, "C2": 0.73, "C3": 0.03, "C4": 2.15, "C5": -0.01, "C6": 1.66, "C7": 0.97, "C8": 0.46, "C9": 0.42, "H1": 0.06, "H2": 0.49, "H3": 0.09, "H4": 0.13, "H5": 0.01, "H6": 0.06, "H7": 0.03, "H8": 0.06, "H9": 0.51, "H10": 0.06, "H11": 0.54, "H12": 0.06, "O1": -1.15, "O2": -1.15, "O3": -1.24, "O4": -1.24, "N1": -1.3, "N2": -1.37, "N3": -0.66, "N4": -0.84}, "mean_basin_volumes_Å3": {"C": 7.8, "H": 5.5, "O": 15.3, "N": 13.8, "S": 29.5}}, "structure": {"cell": {"a": 7.773, "b": 8.744, "c": 9.43, "alpha": 65.66, "beta": 83.31, "gamma": 81.8}, "sites": [["C", "2i", 0.1363, 0.3612, 0.4248], ["C", "2i", 0.1785, 0.275, 0.9504], ["C", "2i", 0.2324, 0.8719, 0.1038], ["C", "2i", 0.2879, 0.5121, 0.7187], ["C", "2i", 0.2897, 0.9554, 0.474], ["C", "2i", 0.2891, 0.5451, 0.2047], ["C", "2i", 0.2949, 0.9926, 0.9625], ["C", "2i", 0.3052, 0.7197, 0.0984], ["C", "2i", 0.353, 0.7723, 0.5168], ["H", "2i", 0.0142, 0.3721, 0.4907], ["H", "2i", 0.1151, 0.5289, 0.8935], ["H", "2i", 0.128, 0.2853, 0.3594], ["H", "2i", 0.1464, 0.8918, 0.1937], ["H", "2i", 0.1504, 0.9786, 0.4563], ["H", "2i", 0.242, 0.3082, 0.503], ["H", "2i", 0.3136, 0.9928, 0.5665], ["H", "2i", 0.327, 0.7258, 0.4313], ["H", "2i", 0.3476, 0.2234, 0.795], ["H", "2i", 0.358, 0.0324, 0.3653], ["H", "2i", 0.4724, 0.6742, 0.9199], ["H", "2i", 0.4917, 0.745, 0.5355], ["O", "2i", 0.1649, 0.5316, 0.3181], ["O", "2i", 0.2601, 0.679, 0.6641], ["O", "2i", 0.3816, 0.4321, 0.6541], ["O", "2i", 0.3775, 0.4245, 0.1905], ["N", "2i", 0.1935, 0.4437, 0.859], ["N", "2i", 0.2745, 0.1674, 0.8971], ["N", "2i", 0.3972, 0.9211, 0.8766], ["N", "2i", 0.402, 0.7561, 0.962], ["S", "2i", 0.0461, 0.2246, 0.1119]], "relaxed_in": "r²SCAN+rVV10", "starting_structure": "a measured one from the Crystallography Open Database"}, "ground_state": {"method": "r²SCAN+rVV10", "program": "our DFT code", "energy_above_hull_meV_per_atom": 214, "magnetic_order": "none"}, "notes_on_the_results": {"notes": ["The basins leave out 2% of the cell, where the density is under 0.001 electrons per bohr³.", "The remaining notes are on the crystal's structure and ground state.", "Its volume ends 7% smaller than in the measured structure from which it began. The calculation leaves out thermal and zero-point expansion."]}, "run_times": {"this_property": ["Our DFT code, r²SCAN+rVV10 single point with Bader charges (60 atoms, 72 k-points): 43 s on 16 vCPUs (AMD EPYC)."]}}